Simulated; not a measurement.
{"formula": "CdO", "space_group": "Fm-3m", "property": "point defect", "of": {"defect": "O vacancy"}, "method": {"name": "HSE06 supercell at one k-point, with the atoms relaxed from where r²SCAN left them after a search in PBEsol, and corrected for its size, with r²SCAN's changes of energy in a larger supercell of 128 atoms", "program": "VASP 6.6.1, with our DFT code for the band gap and the permittivities, and pydefect 0.10.1 for the correction", "known_error": "Seven anion vacancies' levels were 0.5 eV from measured ones on average; those tests had no larger supercell, no relaxation in the hybrid and no host whose gap r²SCAN closes."}, "notes": ["A shallow level's depth isn't the hybrid's own, since the model takes its mass and permittivity from the study in r²SCAN.", "The remaining notes are on the crystal's structure and ground state.", "The gap of an oxide of Zn, Cd, In or tetravalent Sn in r²SCAN is often half the real one."], "caution": "Some of these results are doubtful; see the notes after them.", "values": {"host_band_gap_eV": 0.9, "stable_charges": [2, 1, 0], "further_charges_may_be_stable": true, "transition_levels": [{"charges": "+2/+1", "above_valence_band_eV": 0.87, "below_conduction_band_eV": 0.03, "kind": "shallow donor"}, {"charges": "+1/0", "above_valence_band_eV": 0.9, "below_conduction_band_eV": 0.0, "kind": "shallow donor"}]}, "structure": {"cell": {"a": 4.706}, "sites": [["Cd", "4a", 0, 0, 0], ["O", "4b", 0.5, 0.5, 0.5]], "relaxed_in": "r²SCAN", "starting_structure": "a measured one from the Crystallography Open Database"}, "ground_state": {"method": "r²SCAN", "program": "our DFT code", "energy_above_hull_meV_per_atom": 0, "magnetic_order": "none"}, "notes_on_the_results": {"notes": ["Charges from +2 to 0 were calculated, in a supercell of 54 atoms whose images lie 10.0 Å apart. There, at one mean-value k-point, away from Γ, VASP relaxed six defect structures with PBEsol, and then, with r²SCAN, the best at each charge that the defect held. A relaxation stops, often at its first step in the second functional, once it is predicted to gain under 4 meV more in the first or 8 meV in the second, and that gain is counted. One that runs out of steps may have up to 50 meV left. The size correction (after Kumagai and Oba) uses a static permittivity of 17.4. That permittivity may not be converged.", "VASP then relaxed the perfect cell and three of the defect's structures in HSE06, on the same lattice. The perfect cell's atoms hardly moved. The valence-band top is the perfect cell's highest level, moved by r²SCAN's step from its k-point to the true top, and the gap of 0.9 eV is HSE06's by our DFT code.", "With r²SCAN, VASP also relaxed the states that are stable or nearly so in a larger supercell, of 128 atoms whose images lie 13.3 Å apart, and corrected them likewise. That changed their energies by +0.02 eV at +2. HSE06 wasn't run in that cell, and its energies at those charges are given the same changes.", "As the Fermi level rises through the gap, the defect's charge goes from +2 to +1, then 0. (+2/+1) is shallow: no deeper state of its electron was found, and a hydrogen-like model with a calculated band mass of 0.15 free-electron masses binds it by roughly 0.026 eV. (+1/0) is shallow: no deeper state of its electron was found, and a hydrogen-like model with a calculated band mass of 0.15 free-electron masses binds it by under 0.01 eV. No negative state was found to be stable in the gap.", "Counting from the valence-band top, the study from r²SCAN's energies, in the same gap, has (+2/+1) shallow, about 0.026 eV from the conduction-band bottom by a hydrogen-like model; (+1/0) shallow, under 0.01 eV from the conduction-band bottom by a hydrogen-like model.", "At a charge of +2, its 6 nearest Cd (at first 2.35 Å away) move about 0.1 Å outwards.", "The defect's own relaxation in HSE06 gained 0.01 eV at +2, 0.01 eV at +1 and 0.00 eV at 0.", "No run was made at a negative charge, since the search stops where PBEsol shows no level of the defect's own for more electrons, so such a state isn't ruled out.", "With so narrow a gap in r²SCAN the bands are far from parabolic, so the band mass is rough, and so is a shallow level's depth.", "The remaining notes are on the crystal's structure and ground state.", "Learned potentials relaxed some other structures of this formula and put them higher, and DFT didn't calculate them, so one may still be lower."]}, "run_times": {"this_property": ["Our DFT code, r²SCAN single point, 2 runs (2 atoms): 4 s (7×7×7 k-mesh) and 4 s (11×11×11 k-mesh) on 4 vCPUs (AMD EPYC).", "Our DFT code, r²SCAN single point with band energies, 3 runs (2 atoms): from 6 s (10×10×10 k-mesh, bands at 5 k-points) to 7 s (10×10×10 k-mesh, bands at 146 k-points) on 4 vCPUs (Intel Xeon), summing to 19 s.", "Our DFT code, HSE06 single point (2 atoms, 8×8×8 k-mesh): 4 s on 16 vCPUs (AMD EPYC).", "Our DFT code, r²SCAN DFPT Γ-point phonons, permittivity and Born charges with their ground state (2 atoms, 10×10×10 k-mesh, further k-points of its own for the field's response): 27 s on 4 vCPUs (Intel Xeon).", "pydefect, finite-size charge corrections, 8 runs: 2 to 3 s each on 4 vCPUs, summing to 17 s.", "Its runs, timed or not, include those on the perfect crystal, and the semilocal search for the defect's structures."]}}